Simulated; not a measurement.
{"formula": "LaAg2F6", "space_group": "C2/m", "property": "magnetocrystalline anisotropy and orbital moments", "method": {"name": "r²SCAN with spin–orbit coupling, by second variation with a local stand-in for r²SCAN's exchange–correlation kernel in the spins' response", "program": "dft", "known_error": "On 20 ferromagnetic metals in our tests, given their measured structures and orders, it had the measured easy direction for 15 and the anisotropy constant within a factor of two for 10, but another order can reverse its sign."}, "notes": ["These values belong to the calculated collinear order, which may well not be the real one, and another order would have others.", "The finest k-mesh has 2,592 points, with 83 empty bands and a smearing of 0.1 eV.", "An element's sites are numbered as they come in the structure.", "The remaining notes are on the crystal's structure and ground state.", "Without a U, r²SCAN can turn an insulating oxide or halide with moments into a metal.", "r²SCAN can give a metal moments that are too large, or that the real one lacks, and can choose the wrong order."], "values": {"anisotropy_constant_MJ_per_m3": null}, "structure": {"cell": {"a": 13.498, "b": 4.463, "c": 4.557, "beta": 103.37}, "sites": [["Ag", "4i", 0.2531, 0, 0.6944], ["La", "2a", 0, 0, 0], ["F", "4i", 0.0908, 0, 0.5759], ["F", "4i", 0.1939, 0, 0.1395], ["F", "4i", 0.4155, 0, 0.8415]], "relaxed_in": "r²SCAN", "starting_structure": "a calculated one from the Alexandria database"}, "ground_state": {"method": "r²SCAN", "program": "dft", "energy_above_hull_meV_per_atom": 88, "magnetic_order": "ferromagnetic"}, "notes_on_the_results": {"notes": ["None of the figures below is given as a value, since it is an oxide or a halide that comes out as a metal, which is often false and then spoils the anisotropy.", "Spin–orbit coupling is added to the collinear state by second variation. In r²SCAN the spin moments within atomic spheres are Ag 0.31, F1 0.08, F2 0.04, F3 0.07 μB. The net spin moment gives μ₀M = 0.09 T.", "The easiest direction comes out as [1 0 0.82]. Spins along b cost 0.396 meV per magnetic atom more, and along [−0.02 0 1], the hardest, 0.459. The barrier between the first two is K = 0.95 MJ/m³, to within about 0.03 from the k-points and their smearing.", "Orbital moments within atomic spheres, in second variation, with the spins along [1 0 0.82] and then along b, and positive where parallel to the atom's spin: Ag 0.014 and 0.099; F1 0.000 and −0.003; F3 0.000 and −0.004 μB."]}, "run_times": {"this_property": ["r²SCAN single point with force-theorem magnetic anisotropy, 2 runs (9 atoms, 324 k-points, spin-polarised): 53 s and 2.2 min (2,592-point k-mesh for the non-self-consistent bands) on 16 vCPUs (Intel Xeon).", "pymatgen, Ewald sums of magnetic dipoles: 1 s on 4 vCPUs (Intel Xeon).", "Together these used 49 vCPU-minutes."]}}